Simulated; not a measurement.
{"material": "amorphous Si₀.₈Al₀.₂O₀.₇₆N₀.₇₆ on 4H-SiC", "family": "amorphous insulators on GaN and silicon carbide", "design": {"channel": "4H-SiC", "host": "Si", "guest": "Al", "share": 0.2, "nitrogen": 0.5}, "what": "one cell of amorphous Si₀.₈Al₀.₂O₀.₇₆N₀.₇₆", "formula": "Al10N38O38Si40", "method": "Quenched from the melt with the learned potential PET-MAD, which also gave the vibrations, and relaxed with its cell in r²SCAN (our DFT code). The gap with vibrations is from one snapshot, so its difference from the gap at rest is noisy. A gap is at Γ. It passes over one filled level for every 20 anions, and up to as many empty ones that are spread over fewer than ten atoms. The optical permittivity is from r²SCAN in VASP.", "check_against_measurements": {"summary": "Barriers for holes were compared with 18 photoemission values from three groups, mostly of simple oxides on GaN. A change of insulator within one group's values was 0.63 eV off, against 1.03 eV for predicting no change, but among the metal oxides alone it was hardly better than predicting no change. Barriers for electrons failed the same check (1.6 eV off, no better than no change), and oxynitrides, the interface's own dipole and the other properties are unchecked.", "properties": {"barrier for holes": {"bar": "missed, with an error in a change of 0.63 eV, where 0.5 was allowed and predicting no change gives 1.03", "least_change_taken_as_resolved": "0.65 eV"}}, "failed": {"barrier for electrons": "an error in a change of 1.63 eV, against a bar of 0.50 and 1.60 for predicting no change"}}, "known_limit": "Against 12 measured cases on GaN and SiC, ten of this method's conduction edges were within about 0.8 eV, as often high as low. MgO's was about 3 eV too low, and that of an oxide of Al and Ti 1.5 eV too high. So a change in the barrier for electrons between insulators was no better than predicting none.", "caveats": ["By our own rule, a cell is partly crystallised if its cations' strongest Bragg peak is over half a perfect crystal's. Glassy ones have 0.15 to 0.4 of it, and some lie between.", "The hybrid's gaps of these glasses can miss those of real films by about 2 eV either way. Silica's is 9.9 eV against a measured 8.9 (Afanas'ev and Stesmans, 2000), and MgO's barriers on GaN are 2.3 eV for holes and 0.1 for electrons, against a measured 1.2 and 2.8 (Supardan and colleagues, 2019)."], "quench_ps": 13.8, "partly_crystallised": false, "density_g_cm3": 2.688, "optical_permittivity_zz": 3.058, "gap_ev": {"r2scan": 3.725, "hse06": 4.66, "dielectric_dependent_pbe0": 6.104, "dielectric_dependent_pbe0_with_vibrations": 5.924}, "cations": {"Al": {"anions_around": 4.2, "median_bond_angstrom": 1.865}, "Si": {"anions_around": 4.0, "median_bond_angstrom": 1.697}}, "largest_force_left_ev_angstrom": 0.05, "structure_from_learned_potential": {"lattice_angstrom": [[11.664, 0.0, 0.0], [0.0, 11.664, 0.0], [0.0, 0.0, 11.664]], "sites_fractional": [["Al", 0.6621, 0.7867, 0.6693], ["Si", 0.7419, 0.5337, 0.0724], ["N", 0.4872, 0.2737, 0.721], ["N", 0.1082, 0.1706, 0.503], ["Si", 0.0128, 0.3798, 0.8395], ["Al", 0.2873, 0.4875, 0.5238], ["O", 0.704, 0.3574, 0.6399], ["Si", 0.4029, 0.5764, 0.2988], ["Si", 0.4235, 0.2635, 0.5937], ["N", 0.7065, 0.2103, 0.4624], ["N", 0.3654, 0.636, 0.8512], ["N", 0.2132, 0.9698, 0.5805], ["Si", 0.1195, 0.6772, 0.5755], ["O", 0.928, 0.7207, 0.2819], ["Al", 0.4793, 0.4007, 0.0678], ["N", 0.2596, 0.1516, 0.7611], ["Al", 0.5263, 0.5938, 0.6722], ["N", 0.3229, 0.0509, 0.9896], ["Si", 0.3128, 0.9121, 0.9459], ["O", 0.0751, 0.9509, 0.3959], ["N", 0.5491, 0.6865, 0.0016], ["N", 0.2869, 0.5134, 0.3712], ["Si", 0.6128, 0.317, 0.4161], ["O", 0.0937, 0.5752, 0.2647], ["N", 0.6389, 0.9181, 0.7697], ["N", 0.3044, 0.9565, 0.2959], ["N", 0.4553, 0.4679, 0.2167], ["Si", 0.5218, 0.2142, 0.8564], ["Si", 0.4998, 0.9504, 0.7863], ["O", 0.5251, 0.8942, 0.323], ["O", 0.1491, 0.0616, 0.2145], ["Si", 0.2208, 0.085, 0.8862], ["O", 0.3817, 0.5713, 0.6228], ["N", 0.8121, 0.1477, 0.6941], ["O", 0.7512, 0.6419, 0.3832], ["Al", 0.0009, 0.2611, 0.4131], ["Si", 0.8662, 0.3158, 0.0686], ["O", 0.1124, 0.1419, 0.9547], ["N", 0.4024, 0.9409, 0.674], ["Si", 0.2628, 0.5905, 0.7168], ["O", 0.7649, 0.2293, 0.0941], ["N", 0.2614, 0.7951, 0.0179], ["Si", 0.6081, 0.3604, 0.7463], ["Si", 0.743, 0.9335, 0.8711], ["Si", 0.7907, 0.7148, 0.2749], ["O", 0.9107, 0.2813, 0.5429], ["O", 0.3661, 0.1676, 0.1728], ["Si", 0.1565, 0.936, 0.2821], ["O", 0.8561, 0.4502, 0.0997], ["Si", 0.6566, 0.7594, 0.0582], ["N", 0.3578, 0.7172, 0.2463], ["Si", 0.3113, 0.8607, 0.5862], ["O", 0.9885, 0.2638, 0.1219], ["O", 0.5062, 0.6268, 0.381], ["N", 0.3637, 0.1381, 0.5481], ["N", 0.5345, 0.4825, 0.7888], ["Si", 0.5931, 0.4272, 0.243], ["N", 0.4619, 0.2558, 0.9823], ["Si", 0.4849, 0.7283, 0.885], ["O", 0.8956, 0.1891, 0.3305], ["Al", 0.874, 0.7669, 0.6409], ["N", 0.9154, 0.2866, 0.9209], ["N", 0.0662, 0.2967, 0.736], ["N", 0.6473, 0.4547, 0.3822], ["Si", 0.245, 0.6741, 0.9356], ["Al", 0.6877, 0.101, 0.0939], ["O", 0.2055, 0.9472, 0.8563], ["Si", 0.8508, 0.9961, 0.6636], ["Si", 0.7788, 0.2477, 0.5885], ["N", 0.2875, 0.3328, 0.5696], ["N", 0.7873, 0.8821, 0.5919], ["O", 0.3683, 0.8158, 0.4673], ["O", 0.968, 0.5027, 0.7978], ["N", 0.6351, 0.441, 0.1021], ["N", 0.738, 0.6648, 0.1468], ["O", 0.2707, 0.203, 0.35], ["N", 0.6579, 0.2742, 0.8529], ["O", 0.745, 0.0596, 0.9457], ["N", 0.1151, 0.3839, 0.9578], ["O", 0.0873, 0.3729, 0.3663], ["N", 0.9814, 0.0323, 0.6111], ["O", 0.5018, 0.3233, 0.4971], ["Si", 0.2494, 0.2121, 0.4851], ["Si", 0.0206, 0.633, 0.7932], ["N", 0.1356, 0.7991, 0.2283], ["Si", 0.309, 0.0567, 0.6561], ["Si", 0.6463, 0.9211, 0.2591], ["Si", 0.0909, 0.018, 0.5191], ["O", 0.0899, 0.7145, 0.4457], ["N", 0.4354, 0.8661, 0.888], ["O", 0.5414, 0.7211, 0.7538], ["Si", 0.22, 0.4518, 0.0412], ["Si", 0.395, 0.8443, 0.3322], ["O", 0.5449, 0.0703, 0.0809], ["O", 0.63, 0.8778, 0.1281], ["O", 0.2051, 0.408, 0.1715], ["O", 0.8635, 0.9508, 0.7993], ["N", 0.0063, 0.7001, 0.6625], ["O", 0.2098, 0.6049, 0.0618], ["N", 0.705, 0.0571, 0.2533], ["O", 0.782, 0.7085, 0.7487], ["O", 0.2899, 0.4448, 0.7729], ["Al", 0.0007, 0.1914, 0.6398], ["Si", 0.4271, 0.1333, 0.0526], ["O", 0.7646, 0.5759, 0.9392], ["N", 0.754, 0.8129, 0.9555], ["Si", 0.7655, 0.1504, 0.3408], ["N", 0.1609, 0.634, 0.827], ["Si", 0.1695, 0.4614, 0.2981], ["O", 0.5, 0.0804, 0.8346], ["Si", 0.2812, 0.1007, 0.2556], ["Si", 0.0589, 0.7008, 0.3098], ["Si", 0.633, 0.5939, 0.4391], ["Al", 0.2214, 0.309, 0.7209], ["N", 0.6324, 0.6442, 0.5736], ["N", 0.3547, 0.4522, 0.9876], ["O", 0.2382, 0.7475, 0.6339], ["O", 0.7482, 0.8426, 0.3072], ["O", 0.5971, 0.2835, 0.2791], ["Al", 0.787, 0.1884, 0.853], ["N", 0.1689, 0.5468, 0.6073], ["Si", 0.0514, 0.2551, 0.9989], ["O", 0.9498, 0.7004, 0.8919], ["Si", 0.8105, 0.697, 0.8876], ["Si", 0.2469, 0.7361, 0.1518], ["Si", 0.4015, 0.4868, 0.8559]]}, "structure_after_r2scan": {"lattice_angstrom": [[11.549, -0.392, -0.109], [-0.392, 11.63, -0.38], [-0.109, -0.38, 11.681]], "sites_fractional": [["Al", 0.66, 0.7991, 0.6888], ["Si", 0.747, 0.5392, 0.0739], ["N", 0.4904, 0.2779, 0.7248], ["N", 0.1078, 0.1632, 0.5026], ["Si", 0.0132, 0.3774, 0.8406], ["Al", 0.2834, 0.4835, 0.519], ["O", 0.7153, 0.3606, 0.6505], ["Si", 0.4081, 0.5795, 0.3023], ["Si", 0.4271, 0.2704, 0.5952], ["N", 0.7081, 0.2218, 0.4573], ["N", 0.358, 0.6363, 0.8454], ["N", 0.2085, 0.9672, 0.5757], ["Si", 0.1039, 0.6617, 0.5742], ["O", 0.9302, 0.7151, 0.2745], ["Al", 0.4814, 0.4085, 0.0668], ["N", 0.2568, 0.1494, 0.7629], ["Al", 0.5333, 0.5903, 0.6679], ["N", 0.3182, 0.0553, 0.9863], ["Si", 0.302, 0.9132, 0.9438], ["O", 0.073, 0.9398, 0.3886], ["N", 0.5492, 0.6906, 0.9815], ["N", 0.2894, 0.5174, 0.3702], ["Si", 0.6153, 0.3236, 0.4146], ["O", 0.087, 0.5576, 0.2579], ["N", 0.6359, 0.9259, 0.7867], ["N", 0.3116, 0.9517, 0.2997], ["N", 0.4615, 0.4727, 0.2185], ["Si", 0.5215, 0.2234, 0.8597], ["Si", 0.4946, 0.9555, 0.7888], ["O", 0.5351, 0.8966, 0.3403], ["O", 0.1576, 0.0404, 0.208], ["Si", 0.2146, 0.0827, 0.8847], ["O", 0.3821, 0.5688, 0.622], ["N", 0.8116, 0.1469, 0.6887], ["O", 0.752, 0.6686, 0.3876], ["Al", 0.0103, 0.2578, 0.4204], ["Si", 0.8722, 0.3279, 0.0731], ["O", 0.1098, 0.1437, 0.9547], ["N", 0.3972, 0.9436, 0.6733], ["Si", 0.2578, 0.5805, 0.7173], ["O", 0.7697, 0.2449, 0.1158], ["N", 0.2601, 0.7961, 0.0201], ["Si", 0.6165, 0.3683, 0.7533], ["Si", 0.7491, 0.9425, 0.8829], ["Si", 0.7934, 0.7294, 0.274], ["O", 0.916, 0.2795, 0.5454], ["O", 0.3818, 0.1581, 0.1802], ["Si", 0.1604, 0.9233, 0.2813], ["O", 0.8647, 0.4656, 0.0981], ["Si", 0.6553, 0.7626, 0.0569], ["N", 0.3678, 0.715, 0.2448], ["Si", 0.2995, 0.8579, 0.5831], ["O", 0.9955, 0.2795, 0.1223], ["O", 0.5121, 0.6313, 0.3946], ["N", 0.3646, 0.1388, 0.5492], ["N", 0.5409, 0.4912, 0.787], ["Si", 0.596, 0.4279, 0.2432], ["N", 0.4616, 0.2607, 0.9873], ["Si", 0.4785, 0.738, 0.8754], ["O", 0.9032, 0.1846, 0.331], ["Al", 0.8273, 0.7093, 0.6168], ["N", 0.9149, 0.2862, 0.9241], ["N", 0.0646, 0.291, 0.7375], ["N", 0.6572, 0.4617, 0.3815], ["Si", 0.2381, 0.6732, 0.9311], ["Al", 0.6891, 0.1132, 0.0962], ["O", 0.1916, 0.9409, 0.856], ["Si", 0.8502, 0.9799, 0.6642], ["Si", 0.7812, 0.2499, 0.5907], ["N", 0.291, 0.3317, 0.5686], ["N", 0.7805, 0.8588, 0.6017], ["O", 0.3617, 0.8123, 0.4665], ["O", 0.957, 0.4924, 0.8043], ["N", 0.6402, 0.4418, 0.1047], ["N", 0.732, 0.6737, 0.1472], ["O", 0.2739, 0.1956, 0.3501], ["N", 0.6626, 0.2841, 0.8576], ["O", 0.7521, 0.0736, 0.9534], ["N", 0.1187, 0.3864, 0.955], ["O", 0.0983, 0.3656, 0.3657], ["N", 0.975, 0.0235, 0.604], ["O", 0.5122, 0.3325, 0.5053], ["Si", 0.2512, 0.2046, 0.4844], ["Si", 0.0064, 0.626, 0.7859], ["N", 0.1424, 0.7818, 0.2296], ["Si", 0.3097, 0.058, 0.6547], ["Si", 0.6477, 0.9246, 0.2612], ["Si", 0.0861, 0.0106, 0.5154], ["O", 0.0816, 0.696, 0.4437], ["N", 0.4247, 0.8706, 0.8838], ["O", 0.5278, 0.7286, 0.7398], ["Si", 0.2292, 0.4536, 0.0383], ["Si", 0.3998, 0.8451, 0.338], ["O", 0.5477, 0.0718, 0.0642], ["O", 0.611, 0.8707, 0.1349], ["O", 0.2161, 0.4079, 0.1651], ["O", 0.8647, 0.9645, 0.8046], ["N", 0.9778, 0.6698, 0.6499], ["O", 0.2131, 0.6025, 0.0567], ["N", 0.6989, 0.0638, 0.2478], ["O", 0.7657, 0.7096, 0.7626], ["O", 0.2881, 0.4429, 0.7715], ["Al", 0.9895, 0.1825, 0.64], ["Si", 0.4313, 0.1364, 0.0521], ["O", 0.7657, 0.5831, 0.9444], ["N", 0.7624, 0.8262, 0.9675], ["Si", 0.7688, 0.1572, 0.339], ["N", 0.1515, 0.6314, 0.8186], ["Si", 0.1721, 0.4569, 0.2923], ["O", 0.4979, 0.0885, 0.8328], ["Si", 0.2906, 0.0902, 0.255], ["Si", 0.0586, 0.6856, 0.3057], ["Si", 0.6414, 0.5993, 0.4403], ["Al", 0.22, 0.3008, 0.7196], ["N", 0.66, 0.6329, 0.5821], ["N", 0.3639, 0.4599, 0.9839], ["O", 0.2206, 0.7487, 0.6292], ["O", 0.7619, 0.8617, 0.2998], ["O", 0.5873, 0.2867, 0.2782], ["Al", 0.7849, 0.1917, 0.8491], ["N", 0.1639, 0.5375, 0.6024], ["Si", 0.0512, 0.2583, 0.997], ["O", 0.9509, 0.7061, 0.8869], ["Si", 0.811, 0.7062, 0.8946], ["Si", 0.255, 0.7319, 0.1501], ["Si", 0.4068, 0.4947, 0.854]]}, "run_times": ["r²SCAN and HSE06 on the channel's crystal in our DFT code (8 atoms): 8 s on 16 vCPUs (Intel Xeon).", "melt, quench and vibrations of the glass with PET-MAD, 6 runs (126 atoms): 1,090 to 1,171 s each on 4 vCPUs (Intel Xeon).", "r²SCAN relaxation of the glass in our DFT code, 5 runs (126 atoms): 115 to 308 s each on 16 vCPUs (AMD EPYC, Intel Xeon).", "levels of the glass in our DFT code, once with HSE06 and twice with dielectric-dependent PBE0, 5 runs (126 atoms): 149 to 231 s each on 16 vCPUs (AMD EPYC).", "r²SCAN relaxation of the glass in our DFT code, with no result: 765 s on 16 vCPUs (Intel Xeon).", "melt and quench of the insulator on the channel with PET-MAD, 10 runs (301 atoms): 784 to 2,051 s each on 16 vCPUs (AMD EPYC, Intel Xeon).", "r²SCAN relaxation of the stack in our DFT code, 10 runs (397 atoms): 157 to 640 s each on 16 vCPUs (AMD EPYC, Intel Xeon)."]}